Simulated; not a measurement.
{"formula": "Zr2Te3", "space_group": "R-3c", "property": "band gap", "method": {"name": "HSE06, without phonons or spin–orbit coupling", "program": "dft", "known_error": "In our tests HSE06 closed several narrow gaps, of up to 0.3 eV, and an optical one of 0.75 eV. A zero can also be false where the real crystal has a lower symmetry."}, "notes": ["The calculation keeps the crystal's symmetry, so it could miss a gap that needs orbitals or charges to order, or atoms to pair."], "caution": "Some of these results are doubtful; see the notes after them.", "values": {"band_gap_eV": 0.0, "band_gap_with_spin_orbit_eV": null}, "structure": {"cell": {"a": 7.16, "c": 19.873}, "sites": [["Zr", "12c", 0, 0, 0.1717], ["Te", "18e", 0.3412, 0, 0.25]], "relaxed_in": "r²SCAN+rVV10", "starting_structure": "a calculated one from the Alexandria database"}, "ground_state": {"method": "r²SCAN+rVV10", "program": "dft", "energy_above_hull_meV_per_atom": 72, "band_gap_eV": 0.0, "band_gap_with_spin_orbit_eV": 0.0, "magnetic_order": "none"}, "notes_on_the_results": {"notes": ["The bands touch, cross or nearly do, so any gap is under 0.05 eV.", "The band edges aren't followed once the gap has closed, so how far the bands overlap or have crossed is unknown.", "With spin–orbit coupling a gap may open where bands touch or cross.", "HSE06 with spin–orbit coupling wasn't run, since so plain a metal would have no gap with it either.", "The remaining notes are on the crystal's structure and ground state.", "Another structure of this formula, one from the Materials Project in space group R-3, lies 70 meV per atom below the crystal."]}, "run_times": {"this_property": ["HSE06 single point with band energies (10 atoms, 4×4×4 k-mesh, bands at 4 k-points): 72 s on 16 vCPUs (Intel Xeon)."]}}